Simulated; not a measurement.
{"series": "Guests put into the same voids of amorphous Ti₃₈B₂₅N₃₇, in which only the guest changes", "guest": "Ag", "host": "amorphous Ti₃₈B₂₅N₃₇", "what": "One extra Ag atom, put in turn into each cell's roomiest void and the roomiest that lies 4.5 Å or more from that, and the lowest way that was found out of the place in which it comes to rest. That can be the site of a host atom, which it has pushed away. These are single hops, often uphill or with neighbours moving too, and not a path across the film.", "method": "Plane-wave PAW DFT in our DFT code, in neutral cells at the host's own lattice, with a Gaussian smearing of 0.1 eV and no vibrational terms. r²SCAN relaxed the atoms to about 0.025 eV/Å, and ran climbing-image elastic bands to 0.06, at the one k-point (¼, ¼, ¼) and without the program's default test that a top has only one unstable direction. Its energies are single points with a search for lower electronic states, on a shifted 2×2×2 mesh, with a smooth cutoff centred on 510 eV, and are extrapolated to no smearing. PBEsol and RPBE have the same structures, scaled to the host's volume in that functional, with no relaxation or search of their own, so a very low barrier can come out negative. They start from r²SCAN's state, or for a foreign guest from V to Ni afresh, with a moment on it.", "search": "The learned potential PET-MAD-S 1.6 let the guest fall, up to six times, to any lower state that it found within 2 Å or behind a barrier under 0.3 eV. It then pulled it in up to 16 directions until it rested in a well 2 Å or more away, and relaxed up to six of those paths. r²SCAN ran up to four of the lowest. From r²SCAN's start, another learned potential then made bands to up to 32 points around the guest, and r²SCAN ran up to three of the lowest. Where r²SCAN met a lower start, both searches proposed again from there, for up to six rounds in all. r²SCAN's lowest band from the last start that moves the guest 1.8 Å or more is given, with any that ends in a well preferred. In 5 of the voids a like guest's result pointed to a much lower path or site, so its path, or its whole structure with this guest in its place, was tried too, with more rounds from any lower start. ", "definitions": "The solution energy is the cell's with the guest, less the host's and that of an atom of the guest's element. Where the host relaxed to a lower state once the guest was taken out, that state is the reference (host_settled_by_eV). The barrier is the path's top over its start, and the top over the element is the sum of those two. Any settling of the glass along the path counts in its top and end. Where the guest's resting place includes the chief moves of a still lower state, which the same cell reached once a guest was taken out in another run, that one is the reference (host_settled_in_another_run_by_eV). An element's reference is its crystal, relaxed in each functional: face-centred cubic Ag. A rate is (kT/h) exp(−barrier/kT), with that prefactor assumed, for a guest that is already at the start. It ignores the hop back, and so is no rate of diffusion. Neighbours lie within 0.45 Å of the sum of the two covalent radii. Charges and volumes are Bader's, and are null where the program warned of unstable basins at or beside the guest, and for Be, whose charges proved erratic. Moments are Hirshfeld's, and in a host that is otherwise no magnet a small one on the cell alone may be an artefact. atoms_near lists those within 3.6 Å of the guest, by their x, y and z from it in Å. band is at the one k-point, and gives each image's distance of the guest from its start in Å, and its energy in eV. Of the other bands, an unfinished one was usually stopped as too high, so its top is no saddle, and one to no well ends under 0.05 eV below its top. band's_warnings are the program's own codes. estimated_change_at_a_relaxed_volume_eV comes from the pressures and the bulk modulus, and isn't included in any value.", "lab_check": "This missed its check. It rests on three loose measurements of Cu's activation energy, with a mark of 25% on average. The last probably includes the energy of solution, and our mean top over the element is 58% under it. We found no value that we could use for amorphous Ta–N, Ta–Si–N, Ti–Si–N, W–N or a carbide. In 32 scored cases in metallic glasses the same barrier was on average 53% off, and too low in all. So these single hops' barriers and rates shouldn't be taken for those of long-range diffusion. No solution energy was checked.", "known_errors": "Sites differ, so in nitrides and carbides a case's mean solution energy has a standard error of about 0.24 eV (34% of its typical size), and its mean barrier one of 0.23 eV (18%). In other hosts those are 0.16 eV (26%) and 0.18 eV (16%). A missed path leaves a barrier too high, and a missed site leaves a solution energy too high and usually its barrier too low. A settling of the glass that no run exposed counts as binding, and leaves a solution energy too low. The later rounds of the search lowered the first round's top by over 0.1 eV in 161 of 791 voids. In 5% of hops the motion across the top is chiefly the host's, so the barrier of the guest's own step may differ. In 15 cases, a search twice as hard from another seed moved 90 solution energies by a mean of 0.24 eV (31% of their mean size): 22 down and 14 up by over 0.1 eV, and at worst by 2.0. It moved 88 barriers by a mean of 0.29 eV (22% of their mean size): 22 down and 24 up by over 0.1 eV, and at worst by 2.5. It moved those 15 cases' mean barriers by a mean of 0.16 eV (12% of their mean size). Going from the one k-point to the mesh moved 1309 barriers of voids and vacancies by a mean of 0.05 eV (5% of their mean size), and a 3×3×3 mesh then moved 16 voids' barriers by a mean of 0.02 eV (1% of their mean size). VASP's r²SCAN, on the same structures, differed from 23 barriers by a mean of 0.005 eV (0.5% of their mean size). The test of a top's order left 13 voids' barriers unchanged, 12 of them in metallic glasses. Three more, in trial cells of nitrides, gave no comparison, as the repeat found a lower start. No larger cell was tried.", "the_host": {"cells": "3 periodic cells with no surface, chosen from four or five for a low energy and no strong Bragg peak, though so small a cell can be partly ordered or demixed. Learned potentials quenched them from the melt (NEP89, under 1 GPa, at about 7 and 8 K/ps; PET-MAD-S 1.6 at about 300 K/ps), with springs to keep hot anions from pairing. The learned PET-MAD-S 1.6 annealed each briefly and kept whichever of 400 or more local disturbances, swaps of unlike atoms among them, lowered it, and r²SCAN relaxed it to about zero stress. Such a glass can still settle further, and a deposited film can be more porous, less pure or crystalline.", "atoms_in_a_cell": {"B": 30, "N": 45, "Ti": 45}, "in_r²SCAN_without_spin": {"density_g_cm3": 4.27, "one_cell's_rough_bulk_modulus_GPa": 180, "states_at_the_Fermi_level_per_eV_and_atom": 0.31, "mean_Bader_charges_e": {"B": 0.27, "N": -1.88, "Ti": 1.7}}}, "over_the_voids": {"solution_energy_eV": {"count": 6, "mean": {"r²SCAN": 1.67, "PBEsol": 1.2, "RPBE": 1.73}, "r²SCAN's_range": [0.52, 2.6], "r²SCAN's_standard_error": 0.28, "methods'_agreement_beyond_0.05_eV": {"on_each_member's_sign": {"agree": 5, "disagree": 1}, "on_each_pair's_order": {"agree": 12, "disagree": 1, "too_close_to_tell": 2}}}, "barrier_eV": {"count": 6, "mean": {"PBEsol": 1.51, "RPBE": 1.42}, "r²SCAN's_range": [0.34], "r²SCAN's_standard_error": 0.37, "methods'_agreement_beyond_0.05_eV": {"on_each_member's_sign": {"agree": 6, "disagree": 0}, "on_each_pair's_order": {"agree": 15, "disagree": 0}}}, "top_over_the_element_eV": {"count": 6, "mean": {"r²SCAN": 3.21, "PBEsol": 2.71, "RPBE": 3.14}, "r²SCAN's_standard_error": 0.43, "methods'_agreement_beyond_0.05_eV": {"on_each_member's_sign": {"agree": 6, "disagree": 0}, "on_each_pair's_order": {"agree": 15, "disagree": 0}}}}, "voids": [{"cell": 1, "solution_energy_eV": {"r²SCAN": 1.96, "PBEsol": 1.39, "RPBE": 1.96}, "barrier_eV": {"r²SCAN": 0.34, "PBEsol": 0.3, "RPBE": 0.2}, "top_over_the_element_eV": {"r²SCAN": 2.3, "PBEsol": 1.7, "RPBE": 2.15}, "end_over_start_eV": {"r²SCAN": 0.03, "PBEsol": 0.08, "RPBE": -0.15}, "log10_of_the_hop's_rate_per_s": {"100 °C": {"r²SCAN": 8.3, "PBEsol": 8.8, "RPBE": 10.2, "spread": 1.9}, "400 °C": {"r²SCAN": 10.6, "PBEsol": 10.9, "RPBE": 11.7, "spread": 1.1}}, "in_r²SCAN": {"start's_distance_from_the_void_Å": 0.5, "at_the_start": {"neighbours": {"N": {"count": 2, "shortest_Å": 2.28, "mean_Å": 2.35}, "Ti": {"count": 8, "shortest_Å": 2.57, "mean_Å": 3.04}}, "charge_e": -0.12, "volume_Å³": 20.1, "moment_μB": 0.0, "atoms_near": "N 1.26 -1.46 1.22; N -1.58 -1.81 0.32; Ti -1.28 2.17 -0.52; Ti 2.39 0.12 1.43; B -1.58 -1.53 1.74; N -2.67 0.91 -0.10; N 0.54 -1.45 -2.39; N 2.04 1.96 0.72; Ti -0.64 0.13 -2.88; Ti -1.21 -2.44 -1.53; Ti 2.33 -2.09 -0.32; Ti 0.38 -1.11 2.98; B 1.17 3.00 0.09; Ti 0.48 2.16 2.36; Ti -0.09 -3.07 1.15; N 3.33 -0.40 -0.36; N 0.36 3.15 -1.16; B -1.81 -0.28 2.86; N -2.25 -1.04 -2.39; N 1.41 0.60 3.19; Ti -3.40 -0.47 1.02; N -1.80 1.79 -2.54"}, "host_atoms_displaced_over_1_Å_at_the_start": {"N": 1}, "rise_in_the_cell's_pressure_on_insertion_GPa": 1.11, "estimated_change_at_a_relaxed_volume_eV": {"solution_energy": -0.03, "barrier": -0.06}, "at_the_top": {"neighbours": {"B": {"count": 2, "shortest_Å": 2.18, "mean_Å": 2.34}, "N": {"count": 1, "shortest_Å": 2.26, "mean_Å": 2.26}, "Ti": {"count": 5, "shortest_Å": 2.51, "mean_Å": 2.81}}, "charge_e": -0.38, "volume_Å³": 21.0, "moment_μB": 0.0}, "moving_most_across_the_top": "the guest", "at_the_end": {"neighbours": {"B": {"count": 3, "shortest_Å": 2.2, "mean_Å": 2.35}, "N": {"count": 1, "shortest_Å": 2.45, "mean_Å": 2.45}, "Ti": {"count": 6, "shortest_Å": 2.52, "mean_Å": 2.95}}, "charge_e": -0.47, "volume_Å³": 20.2, "moment_μB": 0.0}, "jump_Å": 2.84, "neighbours_left_behind": 7, "other_atoms_that_moved_over_1_Å": [], "band": [[0.0, 0.0], [0.5, 0.05], [1.1, 0.15], [1.4, 0.27], [1.9, 0.38], [2.4, 0.23], [2.8, 0.09]], "other_bands'_tops_eV": ["0.38", "2.10 (unfinished)", "2.38 (unfinished)"], "moved_with_spin": false, "rise_in_the_cell's_pressure_from_start_to_top_GPa": 0.92}}, {"cell": 1, "took_the_site_of_a_host_atom": "N", "solution_energy_eV": {"r²SCAN": 0.52, "PBEsol": -0.2, "RPBE": 0.41}, "end_over_start_eV": {"PBEsol": 0.75, "RPBE": 0.85}, "log10_of_the_hop's_rate_per_s": {"100 °C": {"r²SCAN": -5.0, "PBEsol": -5.8, "RPBE": -4.8, "spread": 1.0}, "400 °C": {"r²SCAN": 3.2, "PBEsol": 2.8, "RPBE": 3.3, "spread": 0.5}}, "in_r²SCAN": {"start's_distance_from_the_void_Å": 2.0, "at_the_start": {"neighbours": {"B": {"count": 2, "shortest_Å": 2.22, "mean_Å": 2.27}, "Ti": {"count": 6, "shortest_Å": 2.8, "mean_Å": 2.94}}, "charge_e": -0.3, "volume_Å³": 21.6, "moment_μB": 0.0, "cell's_moment_μB": 0.4}, "host_atoms_displaced_over_1_Å_at_the_start": {"B": 1, "N": 4, "Ti": 1}, "rise_in_the_cell's_pressure_on_insertion_GPa": 0.2, "estimated_change_at_a_relaxed_volume_eV": {"solution_energy": 0.0, "barrier": -0.01}, "at_the_top": {"neighbours": {"B": {"count": 2, "shortest_Å": 2.46, "mean_Å": 2.5}, "N": {"count": 2, "shortest_Å": 2.46, "mean_Å": 2.5}, "Ti": {"count": 7, "shortest_Å": 2.68, "mean_Å": 3.07}}, "charge_e": -0.13, "volume_Å³": 21.7, "moment_μB": 0.0}, "moving_most_across_the_top": "N, 3.8 Å from the guest", "at_the_end": {"neighbours": {"B": {"count": 2, "shortest_Å": 2.39, "mean_Å": 2.48}, "N": {"count": 2, "shortest_Å": 2.46, "mean_Å": 2.49}, "Ti": {"count": 7, "shortest_Å": 2.66, "mean_Å": 3.04}}, "charge_e": -0.18, "volume_Å³": 21.6, "moment_μB": 0.0}, "jump_Å": 2.16, "neighbours_left_behind": 4, "other_atoms_that_moved_over_1_Å": [], "band": [[0.0, 0.0], [0.1, 0.14], [0.7, 0.51], [1.6, 1.07], [2.1, 1.23], [2.1, 0.87], [2.2, 0.69]], "other_bands'_tops_eV": ["2.22", "2.38", "2.64 (unfinished)", "4.16 (unfinished)"], "moved_with_spin": false, "rise_in_the_cell's_pressure_from_start_to_top_GPa": 0.36}}, {"cell": 2, "solution_energy_eV": {"r²SCAN": 1.44, "PBEsol": 0.77, "RPBE": 1.7}, "end_over_start_eV": {"PBEsol": 3.02, "RPBE": 2.77}, "log10_of_the_hop's_rate_per_s": {"100 °C": {"r²SCAN": -29.8, "PBEsol": -28.7, "RPBE": -25.6, "spread": 4.2}, "400 °C": {"r²SCAN": -10.5, "PBEsol": -9.9, "RPBE": -8.2, "spread": 2.3}}, "in_r²SCAN": {"start's_distance_from_the_void_Å": 0.4, "at_the_start": {"neighbours": {"B": {"count": 2, "shortest_Å": 2.26, "mean_Å": 2.5}, "N": {"count": 1, "shortest_Å": 2.22, "mean_Å": 2.22}, "Ti": {"count": 7, "shortest_Å": 2.58, "mean_Å": 2.84}}, "charge_e": -0.5, "volume_Å³": 19.3, "moment_μB": 0.0, "cell's_moment_μB": 0.9}, "host_atoms_displaced_over_1_Å_at_the_start": {"N": 2}, "rise_in_the_cell's_pressure_on_insertion_GPa": 0.36, "estimated_change_at_a_relaxed_volume_eV": {"solution_energy": 0.0, "barrier": -0.1}, "at_the_top": {"neighbours": {"B": {"count": 1, "shortest_Å": 2.13, "mean_Å": 2.13}, "N": {"count": 1, "shortest_Å": 2.25, "mean_Å": 2.25}, "Ti": {"count": 6, "shortest_Å": 2.53, "mean_Å": 2.9}}, "charge_e": -0.34, "volume_Å³": 21.7, "moment_μB": 0.0}, "moving_most_across_the_top": "the guest", "at_the_end": {"neighbours": {"B": {"count": 1, "shortest_Å": 2.38, "mean_Å": 2.38}, "N": {"count": 2, "shortest_Å": 2.23, "mean_Å": 2.32}, "Ti": {"count": 7, "shortest_Å": 2.48, "mean_Å": 2.85}}, "charge_e": -0.45, "volume_Å³": 18.8, "moment_μB": 0.0, "cell's_moment_μB": 0.3}, "jump_Å": 3.61, "neighbours_left_behind": 6, "other_atoms_that_moved_over_1_Å": ["N 2.8"], "band": [[0.0, 0.0], [0.1, 2.11], [0.1, 2.02], [0.1, 1.36], [0.2, 2.73], [0.2, 2.47], [1.4, 3.11], [2.8, 2.27], [3.2, 2.55], [3.7, 2.98], [3.6, 3.0]], "band's_warnings": ["neb_end_point"], "other_bands'_tops_eV": ["4.12", "3.76 (unfinished)", "3.76 (unfinished)", "4.81 (unfinished)"], "moved_with_spin": false, "rise_in_the_cell's_pressure_from_start_to_top_GPa": 1.87}}, {"cell": 2, "solution_energy_eV": {"r²SCAN": 1.84, "PBEsol": 1.52, "RPBE": 1.86}, "barrier_eV": {"r²SCAN": 1.27, "PBEsol": 1.27, "RPBE": 1.24}, "top_over_the_element_eV": {"r²SCAN": 3.11, "PBEsol": 2.78, "RPBE": 3.1}, "end_over_start_eV": {"r²SCAN": 0.87, "PBEsol": 0.77, "RPBE": 0.81}, "log10_of_the_hop's_rate_per_s": {"100 °C": {"r²SCAN": -4.3, "PBEsol": -4.2, "RPBE": -3.9, "spread": 0.4}, "400 °C": {"r²SCAN": 3.6, "PBEsol": 3.7, "RPBE": 3.9, "spread": 0.3}}, "in_r²SCAN": {"start's_distance_from_the_void_Å": 0.4, "at_the_start": {"neighbours": {"B": {"count": 2, "shortest_Å": 2.15, "mean_Å": 2.44}, "N": {"count": 4, "shortest_Å": 2.23, "mean_Å": 2.36}, "Ti": {"count": 7, "shortest_Å": 2.64, "mean_Å": 2.91}}, "charge_e": 0.19, "volume_Å³": 14.7, "moment_μB": 0.0}, "host_atoms_displaced_over_1_Å_at_the_start": {}, "rise_in_the_cell's_pressure_on_insertion_GPa": 2.27, "estimated_change_at_a_relaxed_volume_eV": {"solution_energy": -0.11, "barrier": -0.03}, "at_the_top": {"neighbours": {"B": {"count": 2, "shortest_Å": 2.17, "mean_Å": 2.32}, "N": {"count": 4, "shortest_Å": 2.16, "mean_Å": 2.42}, "Ti": {"count": 7, "shortest_Å": 2.66, "mean_Å": 2.93}}, "charge_e": 0.16, "volume_Å³": 15.2, "moment_μB": 0.0}, "moving_most_across_the_top": "Ti, 2.7 Å from the guest", "at_the_end": {"neighbours": {"B": {"count": 2, "shortest_Å": 2.24, "mean_Å": 2.34}, "N": {"count": 3, "shortest_Å": 2.18, "mean_Å": 2.34}, "Ti": {"count": 6, "shortest_Å": 2.65, "mean_Å": 2.87}}, "charge_e": 0.09, "volume_Å³": 16.3, "moment_μB": 0.0}, "jump_Å": 2.39, "neighbours_left_behind": 7, "other_atoms_that_moved_over_1_Å": ["Ti 2.3"], "band": [[0.0, 0.0], [0.1, 0.84], [0.2, 1.3], [0.5, 0.97], [0.8, 0.74], [0.8, 0.73], [1.2, 0.74], [1.8, 0.85], [2.4, 0.76]], "band's_warnings": ["neb_end_point"], "other_bands'_tops_eV": ["1.38", "2.10 (unfinished)", "2.32 (unfinished)", "3.63 (unfinished)", "3.74 (unfinished)", "2.29 (unfinished)"], "moved_with_spin": false, "rise_in_the_cell's_pressure_from_start_to_top_GPa": 0.34}}, {"cell": 3, "solution_energy_eV": {"r²SCAN": 1.63, "PBEsol": 1.39, "RPBE": 1.86}, "barrier_eV": {"r²SCAN": 1.65, "PBEsol": 1.62, "RPBE": 1.52}, "top_over_the_element_eV": {"r²SCAN": 3.27, "PBEsol": 3.01, "RPBE": 3.38}, "end_over_start_eV": {"r²SCAN": 1.57, "PBEsol": 1.42, "RPBE": 1.39}, "log10_of_the_hop's_rate_per_s": {"100 °C": {"r²SCAN": -9.4, "PBEsol": -9.0, "RPBE": -7.6, "spread": 1.8}, "400 °C": {"r²SCAN": 0.8, "PBEsol": 1.0, "RPBE": 1.8, "spread": 1.0}}, "in_r²SCAN": {"start's_distance_from_the_void_Å": 0.2, "at_the_start": {"neighbours": {"B": {"count": 3, "shortest_Å": 2.16, "mean_Å": 2.49}, "N": {"count": 2, "shortest_Å": 2.2, "mean_Å": 2.22}, "Ti": {"count": 7, "shortest_Å": 2.63, "mean_Å": 2.92}}, "charge_e": 0.17, "volume_Å³": 15.6, "moment_μB": 0.0}, "host_atoms_displaced_over_1_Å_at_the_start": {"B": 1, "N": 2}, "rise_in_the_cell's_pressure_on_insertion_GPa": 1.15, "estimated_change_at_a_relaxed_volume_eV": {"solution_energy": -0.03, "barrier": -0.12}, "at_the_top": {"neighbours": {"B": {"count": 2, "shortest_Å": 2.08, "mean_Å": 2.35}, "N": {"count": 1, "shortest_Å": 2.07, "mean_Å": 2.07}, "Ti": {"count": 5, "shortest_Å": 2.55, "mean_Å": 2.85}}, "charge_e": -0.16, "volume_Å³": 17.9, "moment_μB": 0.0}, "moving_most_across_the_top": "the guest", "at_the_end": {"neighbours": {"B": {"count": 5, "shortest_Å": 2.1, "mean_Å": 2.36}, "N": {"count": 1, "shortest_Å": 2.4, "mean_Å": 2.4}, "Ti": {"count": 6, "shortest_Å": 2.58, "mean_Å": 2.89}}, "charge_e": -0.18, "volume_Å³": 16.2, "moment_μB": 0.0}, "jump_Å": 3.09, "neighbours_left_behind": 9, "other_atoms_that_moved_over_1_Å": ["Ti 1.9"], "band": [[0.0, 0.0], [0.6, 0.31], [1.0, 0.78], [1.4, 1.45], [1.8, 1.65], [2.1, 1.64], [2.6, 1.71], [2.9, 1.66], [3.1, 1.62]], "other_bands'_tops_eV": ["1.71", "1.65 (to no well)", "1.76 (to no well)", "3.96 (unfinished)", "5.08 (unfinished)"], "proposed_paths_that_gave_no_band": 1, "moved_with_spin": false, "rise_in_the_cell's_pressure_from_start_to_top_GPa": 1.47}}, {"cell": 3, "solution_energy_eV": {"r²SCAN": 2.6, "PBEsol": 2.33, "RPBE": 2.56}, "barrier_eV": {"r²SCAN": 1.52, "PBEsol": 1.43, "RPBE": 1.38}, "top_over_the_element_eV": {"r²SCAN": 4.13, "PBEsol": 3.76, "RPBE": 3.94}, "end_over_start_eV": {"r²SCAN": 0.2, "PBEsol": 0.19, "RPBE": 0.12}, "log10_of_the_hop's_rate_per_s": {"100 °C": {"r²SCAN": -7.7, "PBEsol": -6.5, "RPBE": -5.8, "spread": 1.9}, "400 °C": {"r²SCAN": 1.7, "PBEsol": 2.4, "RPBE": 2.8, "spread": 1.1}}, "host_settled_in_another_run_by_eV": {"r²SCAN": 0.17}, "in_r²SCAN": {"start's_distance_from_the_void_Å": 0.7, "at_the_start": {"neighbours": {"B": {"count": 1, "shortest_Å": 2.25, "mean_Å": 2.25}, "N": {"count": 2, "shortest_Å": 2.3, "mean_Å": 2.36}, "Ti": {"count": 5, "shortest_Å": 2.71, "mean_Å": 2.88}}, "charge_e": -0.08, "volume_Å³": 17.9, "moment_μB": 0.0, "atoms_near": "B 2.08 -0.16 -0.85; N -2.15 0.46 0.66; N -1.41 -1.93 0.34; Ti 2.04 1.12 1.39; B -2.56 -0.98 0.41; N 2.01 1.06 -1.63; B -0.82 -2.11 1.67; Ti -2.34 0.74 -1.37; N 1.86 -1.43 -1.55; N 0.35 2.33 1.57; Ti 1.28 -2.57 -0.10; Ti -1.14 1.04 2.50; B -0.90 -1.11 -2.57; Ti 0.71 2.55 -1.53; N -0.91 -1.01 2.78; B -0.83 2.86 0.85; N 1.79 -0.40 2.57; N 3.26 -0.16 0.16; N -0.91 1.68 -2.66; B -0.78 0.34 -3.33; N 0.38 -2.99 1.71; N -0.84 3.33 -0.48"}, "host_atoms_displaced_over_1_Å_at_the_start": {"B": 1, "N": 1, "Ti": 2}, "rise_in_the_cell's_pressure_on_insertion_GPa": 1.99, "estimated_change_at_a_relaxed_volume_eV": {"solution_energy": -0.08, "barrier": -0.05}, "at_the_top": {"neighbours": {"B": {"count": 3, "shortest_Å": 2.22, "mean_Å": 2.27}, "N": {"count": 2, "shortest_Å": 2.17, "mean_Å": 2.21}, "Ti": {"count": 5, "shortest_Å": 2.77, "mean_Å": 2.96}}, "charge_e": 0.22, "volume_Å³": 17.0, "moment_μB": 0.0, "cell's_moment_μB": 0.5, "atoms_near": "N -0.70 -0.75 1.91; B -0.38 1.08 -1.90; N 2.21 -0.48 0.03; B -1.52 0.40 1.65; B -0.52 -0.62 -2.18; Ti 1.75 -0.29 -2.13; N -0.36 2.47 -1.23; Ti -1.76 2.16 0.25; N 0.12 -1.87 -2.07; B 2.69 0.71 0.64; Ti 1.76 -1.75 1.47; Ti -2.21 -1.72 1.07; N 2.38 2.00 0.11; N -1.53 1.63 2.30; N -2.77 -1.65 -0.81; Ti -2.66 -0.14 -2.05; B -0.25 -1.08 3.25; N 1.30 -3.18 0.46"}, "moving_most_across_the_top": "the guest", "at_the_end": {"neighbours": {"B": {"count": 2, "shortest_Å": 2.18, "mean_Å": 2.24}, "N": {"count": 3, "shortest_Å": 2.28, "mean_Å": 2.41}, "Ti": {"count": 5, "shortest_Å": 2.67, "mean_Å": 2.84}}, "charge_e": 0.06, "volume_Å³": 16.9, "moment_μB": 0.0, "cell's_moment_μB": 0.8}, "jump_Å": 2.48, "neighbours_left_behind": 5, "other_atoms_that_moved_over_1_Å": ["B 2.6", "Ti 1.2", "B 1.1"], "band": [[0.0, 0.0], [0.1, 0.27], [0.6, 0.68], [1.1, 1.08], [1.2, 1.47], [1.5, 1.34], [1.9, 1.53], [2.2, 1.11], [2.3, 1.24], [2.3, 0.66], [2.5, 0.2]], "other_bands'_tops_eV": ["1.53", "3.01 (unfinished)", "3.33 (unfinished)", "3.93 (unfinished)"], "moved_with_spin": false, "rise_in_the_cell's_pressure_from_start_to_top_GPa": 0.54}}], "run_times": ["a search for paths on the learned potential PET-MAD-S 1.6 (121 atoms): 5,723 s on 16 vCPUs (AMD EPYC).", "r²SCAN relaxations and elastic bands in our DFT code, for a guest in a void, 29 runs (121 atoms): 16 to 117 s each on one H100.", "searches for saddles and their ends with a learned potential, and not DFT, 11 runs (121 atoms): 15 to 132 s each on one shared H100.", "a search for paths on the learned potential PET-MAD-S 1.6, 7 runs (121 atoms): 1,199 to 4,206 s each on 4 vCPUs (AMD EPYC, Intel Xeon).", "searches for lower electronic states, and single points in r²SCAN, PBEsol and RPBE, in our DFT code, 7 runs (120 to 121 atoms): 36 to 109 s each on one H100.", "r²SCAN relaxation of an element's crystal in our DFT code (1 atoms): 8 s on 8 vCPUs (AMD EPYC).", "PBEsol relaxation of an element's crystal in our DFT code (1 atoms): 6 s on 8 vCPUs (AMD EPYC).", "RPBE relaxation of an element's crystal in our DFT code (1 atoms): 7 s on 8 vCPUs (AMD EPYC).", "searches for lower electronic states, and single points in r²SCAN, PBEsol and RPBE, in our DFT code, 2 runs (120 atoms): 26 to 29 s each on one H200."]}